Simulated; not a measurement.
{"formula": "Zr2Ta2C3", "space_group": "C2/m", "property": "relaxed structure and formation energy", "method": {"name": "r²SCAN", "program": "dft", "known_error": "On alloys and other crystals with few anions or none in our tests, it missed measured formation enthalpies by 0.05 eV per atom and volumes by 1.5% on average. Its competing phases and elements may have used one too. Put on one zero, their energies agreed within 0.13 meV per atom in nine of ten, but about one magnetic run in fifty ended in another state."}, "notes": ["A learned potential took the relaxation's first steps, and DFT finished it. No distortion of lower symmetry was looked for, except any that an order of spins or orbitals brings, so the crystal may be unstable against one.", "The values with spin–orbit coupling rest on a further run, with no atom moved. All the others leave it out.", "The hull is built from a list of measured and predicted phases of these elements, in the same method. Most of those were relaxed by a learned potential and then loosely by DFT, which in a few left the potential's cell as it was.", "In our tests the cohesive energies of 22 transition metals missed by 0.4 eV per atom on average, and a compound carries its elements' errors in proportion.", "The states at the Fermi level are averaged over about 0.1 eV.", "A label such as C1 counts that element's sites, in the structure's order.", "The formation energy is relative to ω-Zr (lower in r²SCAN than its usual form), bcc Ta and graphite.", "Our list of phases has no other structure of this formula, so none was compared."], "structure": {"cell": {"a": 10.972, "b": 3.257, "c": 5.524, "beta": 104.58}, "sites": [["Zr", "4i", 0.381, 0, 0.1424], ["Ta", "4i", 0.1397, 0, 0.3532], ["C", "2a", 0, 0, 0], ["C", "4i", 0.2513, 0, 0.745]], "relaxed_in": "r²SCAN", "before_relaxation": {"source": "a calculated one from the Open Quantum Materials Database", "space_group": "C2/m", "cell": {"a": 10.991, "b": 3.267, "c": 5.54, "beta": 104.34}, "sites": [["Zr", "4i", 0.3809, 0, 0.1412], ["Ta", "4i", 0.1395, 0, 0.3535], ["C", "2a", 0, 0, 0], ["C", "4i", 0.2513, 0, 0.744]]}}, "values": {"formation_energy_eV_per_atom": -0.866, "energy_above_hull_meV_per_atom": 7, "cohesive_energy_eV_per_atom": 8.03, "band_gap_eV": 0.0, "states_at_fermi_level_per_eV_per_atom": 0.29, "unenhanced_sommerfeld_coefficient_mJ_per_K2_per_mol_of_atoms": 0.68, "density_g_per_cm3": 10.09, "volume_Å3_per_atom": 13.65, "magnetic_order": "none", "formation_energy_with_spin_orbit_eV_per_atom": -0.867, "band_gap_with_spin_orbit_eV": 0.0, "states_at_fermi_level_with_spin_orbit_per_eV_per_atom": 0.3, "dimensions_of_bonding": 3, "is_polar": false, "nearest_neighbours_Å": {"Ta–C": 2.16, "Zr–C": 2.3}, "neighbours": {"Zr": "5 C (1 at 2.30, 2 at 2.34 and 2 at 2.37 Å), 7 Ta at 3.14 to 3.28 Å and 5 Zr (2 at 3.26, 2 at 3.33 and 1 at 3.37 Å)", "Ta": "4 C (1 at 2.16, 2 at 2.17 and 1 at 2.20 Å), 4 Ta (2 at 3.03 and 2 at 3.26 Å) and 7 Zr at 3.14 to 3.28 Å", "C1": "2 Ta at 2.16 Å and 4 Zr at 2.34 Å", "C2": "3 Ta (2 at 2.17 and 1 at 2.20 Å) and 3 Zr (1 at 2.30 and 2 at 2.37 Å)"}, "lowest_mixture_of_other_formulas": [{"formula": "Zr5TaC6", "space_group": "C2/m", "share_of_atoms": 0.429, "formation_energy_eV_per_atom": -0.979, "structure_is_from": "Alexandria"}, {"formula": "Ta2C", "space_group": "P-3m1", "share_of_atoms": 0.375, "formation_energy_eV_per_atom": -0.698, "structure_is_from": "the Materials Project"}, {"formula": "Zr6C5", "space_group": "C2/m", "share_of_atoms": 0.196, "formation_energy_eV_per_atom": -0.975, "structure_is_from": "Alexandria"}], "energy_above_that_mixture_meV_per_atom": 7}, "notes_on_the_results": {"notes": ["The relaxed crystal is itself among the listed phases, one from OQMD.", "No lower state came from starting with parallel spins.", "Its electrons could fill whole bands, but these overlap the next by at least 1.26 eV."]}, "run_times": {"relaxation_and_ground_state": ["The learned potential PET-MAD, first guess at the structure, which DFT may not use (7 atoms): 11 s on 4 vCPUs (Intel Xeon).", "r²SCAN single point, 5 runs (7 atoms): from 6 s (108 k-points, spin-polarised) to 14 s (392 k-points, light settings) on 4 vCPUs, summing to 47 s.", "r²SCAN relaxation (7 atoms, 432 k-points, 6 steps): 21 s on 4 vCPUs (Intel Xeon 6975P-C).", "r²SCAN single point with band energies (7 atoms, 432 k-points, bands at 614 k-points): 17 s on 4 vCPUs (AMD EPYC).", "r²SCAN single point with density of states (7 atoms, 225 k-points, 1,800-point k-mesh for the density of states): 12 s on 4 vCPUs (Intel Xeon 6975P-C).", "r²SCAN+SOC single point with density of states (7 atoms, 225 k-points, 1,800-point k-mesh for the density of states): 34 s on 16 vCPUs (Intel Xeon).", "Together these used 16 vCPU-minutes."]}}